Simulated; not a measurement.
{"material": "amorphous Ga₅₁Si₂₉W₂₀ oxide", "nominal_atomic_percent": {"Ga": 17.32, "O": 66.04, "Si": 9.85, "W": 6.79}, "how_its_cells_were_made": "The learned potential PET-MAD-S 1.6 cooled 6 melts of about 102 atoms (starting temperature 3600 to 4300 K) at 80 to 94 K/ps, with its pressure corrected to DFT's, to 45% of their starting temperature, and then to 300 K in a few ps. VASP, in r²SCAN+rVV10 without spin, then relaxed each glass's atoms and volume at 0 K. Springs kept the hot anions from pairing. So fast a quench leaves more disorder than a real glass has, and the composition may really crystallise or unmix.", "cell": "Number 6 of 6. One cell's values scatter about the glass's.", "atoms_in_the_cell": {"Ga": 18, "O": 68, "Si": 10, "W": 7}, "structure": {"method": "A learned potential's quench, last relaxed in r²SCAN+rVV10 by our DFT code.", "cubic_cell_side_angstrom": 11.399, "positions_angstrom": {"Ga": [[6.27, 3.67, 7.09], [10.34, 2.77, 11.23], [2.65, 7.37, 1.42], [1.96, 6.11, 5.92], [0.9, 10.46, 2.81], [8.68, 7.86, 7.8], [10.69, 2.3, 2.93], [7.43, 4.13, 10.38], [10.18, 5.07, 8.92], [10.25, 11.05, 10.02], [2.61, 8.44, 4.12], [7.69, 0.71, 10.81], [7.89, 5.74, 3.25], [10.68, 0.64, 5.13], [7.69, 3.24, 1.91], [5.33, 1.78, 0.7], [5.98, 6.21, 0.95], [6.45, 6.4, 9.01]], "O": [[1.87, 10.21, 4.52], [0.4, 3.68, 2.93], [6.4, 7.01, 2.66], [4.59, 5.04, 1.11], [9.48, 1.2, 10.78], [2.13, 11.17, 9.61], [2.89, 4.92, 9.52], [9.58, 6.36, 3.72], [6.75, 5.85, 10.75], [0.16, 3.95, 8.46], [9.9, 5.65, 1.22], [5.11, 5.01, 3.67], [9.46, 2.64, 1.58], [1.97, 5.45, 4.22], [11.31, 0.62, 3.35], [2.51, 2.31, 8.57], [11.3, 10.08, 11.12], [9.11, 7.92, 5.96], [1.62, 5.7, 1.68], [2.3, 7.04, 10.94], [10.93, 6.28, 10.1], [8.4, 10.41, 10.28], [9.7, 4.4, 5.69], [0.75, 1.58, 11.07], [1.89, 0.03, 1.51], [6.76, 4.47, 8.7], [4.51, 7.88, 0.71], [7.99, 3.76, 3.71], [0.54, 9.73, 6.81], [7.41, 5.0, 1.61], [9.24, 3.93, 10.11], [6.56, 11.14, 6.67], [9.77, 9.2, 8.26], [9.3, 8.43, 0.32], [4.66, 6.8, 9.03], [2.43, 4.41, 6.67], [7.0, 2.63, 0.07], [0.28, 4.04, 0.02], [10.75, 9.65, 2.27], [10.75, 0.14, 8.39], [6.77, 8.95, 0.26], [0.91, 0.81, 5.93], [2.02, 8.83, 2.43], [3.04, 3.6, 2.65], [3.73, 7.22, 3.07], [7.62, 2.82, 6.23], [5.42, 7.31, 5.06], [0.31, 7.68, 0.83], [3.77, 10.47, 0.04], [5.01, 9.97, 2.52], [4.64, 10.93, 8.81], [7.02, 1.15, 9.12], [6.84, 7.2, 7.35], [9.69, 10.86, 6.04], [5.57, 2.78, 2.23], [7.59, 5.89, 5.17], [0.1, 6.48, 5.82], [1.73, 6.58, 7.99], [2.97, 8.83, 8.91], [3.62, 1.78, 0.02], [2.7, 7.75, 5.73], [5.42, 5.14, 6.51], [6.2, 0.17, 0.46], [5.16, 2.18, 7.27], [2.91, 10.76, 7.0], [9.34, 6.07, 7.67], [9.68, 2.1, 4.57], [7.79, 7.88, 9.51]], "Si": [[4.55, 4.1, 2.42], [8.68, 3.28, 5.13], [1.73, 4.57, 2.95], [10.5, 10.32, 7.34], [3.09, 10.39, 8.56], [5.11, 6.65, 3.63], [1.57, 10.75, 6.06], [8.11, 8.88, 10.75], [6.31, 6.38, 6.04], [10.76, 9.0, 0.81]], "W": [[1.98, 3.91, 8.32], [5.12, 9.64, 0.85], [2.21, 0.62, 11.28], [9.78, 6.3, 5.53], [11.38, 5.83, 0.42], [5.81, 0.63, 7.9], [2.9, 6.98, 9.26]]}}, "density": {"method": "The volume that VASP's r²SCAN+rVV10 gave after the learned potential's quench.", "known_error": "It was 4% from the measured density (root mean square) in 45 oxide glasses and dense films.", "g_per_cm3": 4.38}, "thermal_conductivity": {"method": "Calculated by the harmonic theory of Allen and Feldman, in r²SCAN+rVV10 without spin, by our plane-wave PAW DFT code. That relaxed the cell's atoms again at its volume, to 0.003 eV/Å, and found its force constants by perturbation theory, at 500 eV and Γ. They were interpolated to 4×4×4 wavevectors, with the long-ranged forces of the Born charges. A mode's diffusivity sums its couplings to the others by the heat flux, and we gave that sum's delta function a Gaussian's standard deviation of 1.1 meV, which is four spacings of the lower half of the modes. The modes have Bose–Einstein statistics, and the structure is frozen at every temperature. Anharmonicity, the long free paths of sound waves, any electrons' heat and a film's interfaces are left out.", "known_error": "It usually reads low, and it failed its check on films. For about 55 bulk oxide glasses at room temperature, it gave a median 0.8 of the measured value, and 0.65 to 1.1 for eight in ten. About a quarter of those were measured as diffusivities, which we multiplied by our own heat capacities. For 19 oxide and nitride films the median was 0.8 too, but that range was 0.5 to 1.6, and it predicted the changes between one laboratory's films no better than assuming none. In–Zn and In–Ga–Zn oxides read 0.45 to 0.75, and no oxide of Hf or Zr could be checked. Other temperatures are nearly unchecked, and the cold values can be much lower still, as Si₃N₄'s was at 100 K.", "cautions": ["Some of these results are doubtful; see the notes after them."], "at_300_k_w_per_m_k": 0.579, "along_x_y_and_z_at_300_k_w_per_m_k": [0.583, 0.54, 0.613], "by_temperature_w_per_m_k": {"100 K": 0.335, "150 K": 0.436, "200 K": 0.501, "250 K": 0.546, "300 K": 0.579, "400 K": 0.623, "500 K": 0.651, "600 K": 0.668}, "notes_on_the_results": {"cautions": ["In this cell, some interpolated modes away from Γ are imaginary, and are left out."]}}, "dielectric_response": {"method": "Perturbation theory in r²SCAN+rVV10 by our DFT code, on a shifted 2×2×2 mesh, with the ions' part from the harmonic modes at Γ. One soft mode can dominate that part in a cell.", "known_error": "These weren't themselves checked against measurements. In 356 oxide cells both constants were a median 2% above those of a method in VASP, whose static constant erred by about 25% against measured oxides. That one was 1.6 to 1.8 times too high for five of nine films with much La or Zr, and only 0.4 to 0.6 of the four highest measured constants, those of Nb₂O₅, SrTa₂O₆, LaLuO₃ and a bismuth borate.", "electronic_dielectric_constant": 2.94, "static_dielectric_constant": 12.6, "mean_born_charges_e": {"Ga": 3.01, "O": -1.77, "Si": 3.36, "W": 4.66}}, "run_times": ["r²SCAN+rVV10 relaxation, perturbation theory with a field and Allen–Feldman sums in our DFT code (103 atoms): 573 s on 16 vCPUs (AMD EPYC)."]}